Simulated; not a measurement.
{"formula": "LiNpCu2P2", "space_group": "P-3m1", "property": "electric field gradients and quadrupole couplings", "method": {"name": "r²SCAN", "program": "dft", "known_error": "In our tests on 74 crystals, none a known magnet or with a U, 83 quadrupole couplings lay typically 10% from the measured ones, but small ones can be far off, and in four salts with nearly degenerate d orbitals Fe's Mössbauer splittings were mostly 1.6 to 3 times too large."}, "notes": ["The gradients are for atoms at rest. Vzz is the tensor's principal value of largest size. A coupling is the size of eQVzz/h, for the isotope's tabulated quadrupole moment Q (Stone, IAEA, INDC(NDS)-0833, 2021).", "Spin–orbit coupling is left out, which can move the gradients at and beside Np. In our tests it moved some heavy elements' by next to nothing, and Bi's in Bi₂Se₃ by over half.", "The gradients are those of the magnetic state, whose order, uneven filling of the orbitals or slight distortion can give a site a gradient or an asymmetry that the structure's symmetry forbids. Where it makes a site's atoms differ, the largest is given. An NQR line leaves out the hyperfine field of that order, which would split it.", "The remaining notes are on the crystal's structure and ground state.", "A partly filled 5f shell has several states in r²SCAN, and a calculation can end in one that is up to 0.1 eV per atom above the lowest, with another gap and another ranking of the magnetic orders. In our tests, r²SCAN's volumes for metals with moments on uranium, plutonium or americium ran from 6% too small to 15% too large.", "The ground state's moments on neptunium are the spins alone, without the orbital moments that spin–orbit coupling brings. The real moments on neptunium, and their order, may be quite different, and in many such metals they vanish.", "DFT can miss strong correlation in the 5f bands of neptunium, so the real states at the Fermi level may be quite different.", "r²SCAN can give a metal moments that are too large, or that the real one lacks, and can choose the wrong order."], "caution": "Some of these results are doubtful; see the notes after them.", "values": {"sites": {"Li": {"Vzz_1e21_V_per_m2": 0.0}, "Np": {"Vzz_1e21_V_per_m2": null}, "Cu": {"Vzz_1e21_V_per_m2": 3.01, "asymmetry": 0.0, "Vzz_axis": "along c (towards a neighbouring P)", "isotope": "63Cu", "quadrupole_coupling_size_MHz": 16.0, "highest_NQR_line_MHz": 8.01}, "P": {"Vzz_1e21_V_per_m2": 0.18, "asymmetry": 0.0}}}, "structure": {"cell": {"a": 3.986, "c": 6.658}, "sites": [["Li", "1a", 0, 0, 0], ["Np", "1b", 0, 0, 0.5], ["Cu", "2d", "1/3", "2/3", 0.1602], ["P", "2d", "1/3", "2/3", 0.7669]], "relaxed_in": "r²SCAN", "starting_structure": "a calculated one, made by putting other elements into a structure from the Materials Project or the Crystallography Open Database and relaxing it with the learned potential PET-OMat"}, "ground_state": {"method": "r²SCAN", "program": "dft", "energy_above_hull_meV_per_atom": 0, "magnetic_order": "ferromagnetic"}, "notes_on_the_results": {"notes": ["In 10²¹ V/m², Vzz comes out as +2.58 (asymmetry 0.00) at Np. That isn't given as a value, since the f shell may be partly filled, and this calculation can't be relied on for which of its orbitals are filled.", "By Löwdin's projections, Cu's d orbitals hold 9.73 electrons, and dxy + dx²−y² − (dxz + dyz)/2 − dz² is −0.03, with z along the axis of Vzz. These counts move charge from anions to cations, so they compare only between sites with like neighbours, and to about 0.03 electron. A positive imbalance makes Vzz more positive, but uneven p orbitals, which aren't counted, often outweigh it.", "At Li, Vzz is under 0.005 in size, and is counted as zero.", "At P, a coarser mesh of k-points may change the gradient by up to a quarter, or by 0.04 × 10²¹ V/m² where it is small."]}, "run_times": {"this_property": ["r²SCAN single point with electric field gradients, 2 runs (6 atoms, spin-polarised): 39 s (2,430 k-points) and 48 s (5,616 k-points) on 16 vCPUs (Intel Xeon).", "r²SCAN single point (6 atoms, 1,176 k-points, spin-polarised): 1.8 min on 4 vCPUs (Intel Xeon).", "Together these used 30 vCPU-minutes."]}}